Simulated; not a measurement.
{"formula": "Al2S3", "space_group": "I4_1/amd", "property": "point defect", "of": {"defect": "F on S's site", "site": ["S", "16h", 0, 0.013, 0.078]}, "method": {"name": "DD-RSH-CAM supercell at one k-point, with the atoms held where r²SCAN left them after a search in PBEsol, and corrected for its size", "program": "VASP 6.6.1, with our DFT code for the band gap and the permittivities, and pydefect 0.10.1 for the correction", "known_error": "Seventeen donors' levels were 0.19 eV from measured ones on average, but the six deeper than 0.1 eV were 0.4 off and the worst 1.7."}, "notes": ["Only the nearest neighbours are listed, so longer bonds may be left out.", "A shallow level's depth isn't the hybrid's own, since the model takes its mass and permittivity from the study in r²SCAN.", "The remaining notes are on the crystal's structure and ground state.", "The gap in r²SCAN is typically 20 to 30% too narrow, by our tests."], "values": {"host_band_gap_eV": 3.07, "stable_charges": [1, 0], "transition_levels": [{"charges": "+1/0", "above_valence_band_eV": 3.02, "below_conduction_band_eV": 0.05, "kind": "shallow donor"}]}, "structure": {"origin_choice": 2, "cell": {"a": 7.049, "c": 29.966}, "sites": [["Al", "8c", 0, 0, 0], ["Al", "8e", 0, 0.25, 0.2047], ["Al", "16h", 0, 0.0204, 0.6683], ["S", "16h", 0, 0.0072, 0.7496], ["S", "16h", 0, 0.013, 0.078], ["S", "16h", 0, 0.0192, 0.4131]], "relaxed_in": "r²SCAN", "starting_structure": "a calculated one from the Materials Project"}, "ground_state": {"method": "r²SCAN", "program": "our DFT code", "energy_above_hull_meV_per_atom": 0, "magnetic_order": "none"}, "notes_on_the_results": {"notes": ["Charges from +1 to −1 were calculated, in a supercell of 80 atoms whose images lie 10.0 Å apart. There, at one mean-value k-point, away from Γ, VASP relaxed eleven defect structures with PBEsol, and then, with r²SCAN, the best at each charge that the defect held. A relaxation stops, often at its first step in the second functional, once it is predicted to gain under 4 meV more in the first or 8 meV in the second, and that gain is counted. One that runs out of steps may have up to 50 meV left. The size correction (after Kumagai and Oba) uses a static permittivity of 10.2 to 10.7 by axis. Of three sites it is on the one that is lowest at a charge of +1, by 0.37 and 0.41 eV in PBEsol. Its other charges were started only there, and on another site its levels may differ.", "VASP then ran DD-RSH-CAM on three of the defect's structures and on the perfect cell, with the atoms held. Those are the states that were stable in r²SCAN or might become so, and the hybrid hasn't tested any other charge. The valence-band top is the perfect cell's highest level, moved by r²SCAN's step from its k-point to the true top, and the gap of 3.1 eV is DD-RSH-CAM's by our DFT code. DD-RSH-CAM's share of exact exchange falls from 100% at short range to 18% at long range, which is the inverse of the crystal's electronic permittivity, and is half way between at 0.4 Å.", "As the Fermi level rises through the gap, the defect's charge goes from +1 to 0. (+1/0) is shallow: no deeper state of its electron was found, and a hydrogen-like model with a calculated band mass of 0.39 free-electron masses binds it by roughly 0.048 eV. No negative state was found to be stable in the gap (though the crossing (+1/−1) lies only 0.03 eV inside the conduction band).", "Counting from the valence-band top, the study from r²SCAN's energies, in HSE06's gap of 2.6 eV, has (+1/0) shallow, about 0.048 eV from the conduction-band bottom by a hydrogen-like model.", "At a charge of +1, it has 3 Al at 1.91 to 2.31 Å, where S had 3 Al at 2.33 Å, and lies 0.6 Å off the site.", "In DD-RSH-CAM some of the charge is in a band at a charge of 0, so that state is left out.", "At a charge of −1 the extra electrons spread widely from each of the search's usual starting structures that settled in PBEsol, whose conduction band lies too low. So three distorted starting structures were relaxed again at a k-point where that band lies 0.58 eV higher. The lowest structure that kept those electrons localised was relaxed in r²SCAN at the usual k-point, and kept them there too.", "These further numbers aren't settled. A state at a charge of 0 isn't counted, since some of the charge is in a band. If it is counted, then by DD-RSH-CAM's own states, at +1, 0 and −1, (+1/0) lies 0.02 eV inside the conduction band. The energy of so spread an electron depends on the cell. At its one k-point, the perfect crystal's lowest empty level lies 0.49 eV above the conduction-band bottom, and the electron gains up to 0.28 eV by exchange with itself."]}, "run_times": {"this_property": ["Our DFT code, r²SCAN DFPT permittivity and Born charges with their ground state (40 atoms, 25 k-points, further k-points of its own for the field's response): 43 s on 16 vCPUs (AMD EPYC).", "Our DFT code, RPA@r²SCAN dielectric matrix at one q-point with its ground state (40 atoms, 9 k-points, 3,105 empty bands, 100 eV screening cutoff): 8.8 min on 16 vCPUs (AMD EPYC).", "Our DFT code, DD-RSH-CAM single point (40 atoms, 25 k-points): 1.7 min on 32 vCPUs (Intel Xeon).", "Our DFT code, DD-RSH-CAM's screened stand-in single point with band energies (40 atoms, 25 k-points, bands at 1 k-point): 2.9 min on 32 vCPUs (Intel Xeon).", "Our DFT code, r²SCAN single point (40 atoms, 25 k-points): 17 s on 4 vCPUs (AMD EPYC).", "Our DFT code, HSE06 single point with band energies (40 atoms, 25 k-points, bands at 1 k-point): 2.5 min on 32 vCPUs (AMD EPYC).", "Our DFT code, r²SCAN single point with band energies (40 atoms, 25 k-points, bands at 4 k-points): 9 s on 16 vCPUs (AMD EPYC).", "Our DFT code, r²SCAN DFPT Γ-point phonons, permittivity and Born charges with their ground state (40 atoms, 25 k-points, further k-points of its own for the field's response): 2.0 min on 16 vCPUs (AMD EPYC).", "pydefect, finite-size charge corrections, 13 runs: 2 to 4 s each on 4 vCPUs, summing to 34 s.", "Its runs, timed or not, include those on the perfect crystal, and the semilocal search for the defect's structures."]}}